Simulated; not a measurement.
{"formula": "Ru2Pt", "space_group": "P-3m1", "property": "plasma frequency and Fermi velocity", "method": {"name": "r²SCAN", "program": "Our DFT code and BoltzTraP2 26.3.1", "known_error": "In our tests on 28 metals, its plasma frequencies missed the measured ones by 13% in the median and were mostly too high, most of all in the magnets Fe and FeSn, at 1.7 and 2.6 times the measured."}, "notes": ["BoltzTraP2 interpolated the bands from 1429 irreducible k-points. The sums over the Fermi surface are at 300 K, without spin–orbit coupling. The plasma frequency is Drude's, unscreened. All electrons are taken to have one mean free path λ, which isn't calculated. Correlations that make electrons heavier are left out."], "caution": "The crystal's structure or ground state is in some doubt; see the notes after the results.", "values": {"plasma_frequency_eV": 8.14, "rms_fermi_velocity_1e5_m_per_s": 6.07, "resistivity_times_mean_free_path_1e-16_ohm_m2": 4.72, "lowest_plasma_frequency_eV": 6.12, "highest_plasma_frequency_eV": 8.98, "resistivity_times_mean_free_path_along_best_axis_1e-16_ohm_m2": 3.88, "resistivity_times_mean_free_path_along_worst_axis_1e-16_ohm_m2": 8.33}, "structure": {"cell": {"a": 2.707, "c": 6.689}, "sites": [["Ru", "2d", "1/3", "2/3", 0.3475], ["Pt", "1a", 0, 0, 0]], "relaxed_in": "r²SCAN", "starting_structure": "a calculated one from the Alexandria database"}, "ground_state": {"method": "r²SCAN", "program": "our DFT code", "energy_above_hull_meV_per_atom": 49, "magnetic_order": "none"}, "repeats": [{"of": "a sum over the Fermi surface", "report": ["Fermi surface at 300 K, on the structure that our DFT code relaxed, by BoltzTraP2 on VASP's bands in r²SCAN without spin–orbit coupling.", "The plasma frequency is 8.97 eV in the ab plane and 6.11 along c, with a root mean square of 8.13. The root-mean-square velocity is 6.06 × 10⁵ m/s. On its own k-mesh and at 300 K, this sum has 0.98 states per eV and atom at the Fermi level.", "With one mean free path for all electrons, the resistivity times that path is 3.88 × 10⁻¹⁶ Ω m² in the ab plane and 8.34 along c, with a harmonic mean of 4.72.", "Each run chooses its own uniform k-mesh, which here has 15,552 points, so part of any difference from another run may be the mesh's."], "run_times": {"this_calculation": ["BoltzTraP2, band interpolation and Boltzmann transport, 3 runs (3 atoms, 6 bands): from 13 s (204 irreducible k-points) to 24 s (1,429 irreducible k-points) on 4 vCPUs (AMD EPYC), summing to 53 s."]}}], "notes_on_the_results": {"notes": ["The plasma frequency is 8.98 eV in the ab plane and 6.12 along c, with a root mean square of 8.14. On their own k-mesh, these sums have 0.97 states per eV and atom at the Fermi level.", "The resistivity times λ is 3.88 × 10⁻¹⁶ Ω m² in the ab plane and 8.33 along c, with a harmonic mean of 4.72.", "The remaining notes are on the crystal's structure and ground state.", "Another structure of this formula, one from Alexandria in space group I4/mmm, lies 40 meV per atom below the crystal."]}, "run_times": {"this_property": ["Our DFT code, r²SCAN single point with band energies, 5 runs (3 atoms, 1,125 k-points): from 9 s (bands at 320 k-points) to 22 s (bands at 1,429 k-points) on 4 vCPUs (Intel Xeon), summing to 63 s.", "BoltzTraP2, band interpolation and Boltzmann transport, 3 runs (3 atoms, 6 bands): from 14 s (204 irreducible k-points) to 24 s (449 irreducible k-points) on 4 vCPUs (AMD EPYC), summing to 61 s.", "Together these used 8.3 vCPU-minutes."]}}